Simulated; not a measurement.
{"formula": "VNi2Rh", "space_group": "Pmmn", "property": "Bader charges", "method": {"name": "r²SCAN, with Bader's analysis of the density", "program": "our DFT code", "known_error": "In our tests on over 100 crystals, our DFT code's and VASP's mean charges of an element differed by 0.01 e in the median, and by about 0.3 e at most, in perchlorates, where our DFT code's match a calculation with all the electrons."}, "notes": ["A Bader charge is not an oxidation state: in a salt it's usually smaller, and in an alloy it also counts how the atoms share the space.", "Our own script averages the atoms' charges, and gives any maximum of the density on a bond between two like atoms of a non-metal or metalloid to those atoms.", "Electrons between the atoms, as in an electride, count as an atom's unless the density has a maximum there."], "values": {"mean_charges_e": {"V": 1.21, "Ni": -0.26, "Rh": -0.7}, "mean_basin_volumes_Å3": {"V": 9.1, "Ni": 11.3, "Rh": 15.4}}, "structure": {"origin_choice": 2, "cell": {"a": 4.104, "b": 5.092, "c": 4.5}, "sites": [["V", "2a", 0.25, 0.25, 0.1685], ["Ni", "4e", 0.25, 0.5004, 0.6565], ["Rh", "2b", 0.25, 0.75, 0.1626]], "relaxed_in": "r²SCAN", "starting_structure": "a calculated one from the Alexandria database"}, "ground_state": {"method": "r²SCAN", "program": "our DFT code", "energy_above_hull_meV_per_atom": 6, "magnetic_order": "none"}, "run_times": {"this_property": ["Our DFT code, r²SCAN single point with Bader charges (8 atoms, 896 k-points): 38 s on 4 vCPUs (AMD EPYC)."]}}